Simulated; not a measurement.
{"formula": "TiFe2P2", "space_group": "P-3m1", "property": "magnetic ordering temperature, exchange couplings and magnons", "method": {"name": "r²SCAN linear response, with a classical Monte Carlo", "program": "The DFT code and UppASD 6.0.2"}, "notes": ["The spins are turned slightly, with all the electrons free to relax, and the energy is mapped on E = −Σ J e·e over pairs of unit vectors, so a positive J favours parallel spins.", "The model leaves out anisotropy, which can hold a collinear order against a small gain.", "The Curie–Weiss temperature is much rougher than an ordering temperature, and can have the wrong sign where couplings compete.", "A coupling's neighbours are the number of such pairs that an atom of its first site has, on average.", "The remaining notes are on the crystal's structure and ground state.", "r²SCAN puts the magnetic metals Cr, Fe and Co too low in energy beside many of their compounds, so one that has been made can seem unstable, most of all where that element is among its competing phases.", "r²SCAN can give a metal moments that are too large, or that the real one lacks, and can choose the wrong order."], "caution": "Some of these results are doubtful; see the notes after them.", "values": {"neel_temperature_K": null, "mean_field_temperature_K": null, "curie_weiss_temperature_K": 239, "model_keeps_the_order": false, "magnon_bandwidth_meV": null, "mean_spins_with_what_they_induce_μB": {"Fe": 2.18}, "chief_couplings": [{"pair": "Fe–Fe", "distance_Å": 2.76, "neighbours": 2, "spins": "opposed", "J_meV": -17.5}, {"pair": "Fe–Fe", "distance_Å": 2.76, "neighbours": 1, "spins": "parallel", "J_meV": -2.0}, {"pair": "Fe–Fe", "distance_Å": 3.7, "neighbours": 4, "spins": "opposed", "J_meV": -5.7}, {"pair": "Fe–Fe", "distance_Å": 3.7, "neighbours": 2, "spins": "parallel", "J_meV": 2.1}, {"pair": "Fe–Fe", "distance_Å": 4.52, "neighbours": 2, "spins": "opposed", "J_meV": 10.2}, {"pair": "Fe–Fe", "distance_Å": 4.52, "neighbours": 1, "spins": "parallel", "J_meV": 2.3}, {"pair": "Fe–Fe", "distance_Å": 5.84, "neighbours": 3, "spins": "parallel", "J_meV": 10.3}, {"pair": "Fe–Fe", "distance_Å": 5.92, "neighbours": 2, "spins": "opposed", "J_meV": -3.3}, {"pair": "Fe–Fe", "distance_Å": 5.92, "neighbours": 4, "spins": "half opposed", "J_meV": 1.9}, {"pair": "Fe–Fe", "distance_Å": 6.92, "neighbours": 2, "spins": "parallel", "J_meV": 5.3}, {"pair": "Fe–Fe", "distance_Å": 6.92, "neighbours": 2, "spins": "opposed", "J_meV": 3.3}, {"pair": "Fe–Fe", "distance_Å": 6.92, "neighbours": 2, "spins": "opposed", "J_meV": 1.3}]}, "structure": {"cell": {"a": 3.704, "c": 5.725}, "sites": [["Ti", "1a", 0, 0, 0], ["Fe", "2d", "1/3", "2/3", 0.3478], ["P", "2d", "1/3", "2/3", 0.7448]], "relaxed_in": "r²SCAN", "starting_structure": "a guess, made by putting other elements into a known structure and scaling its cell"}, "ground_state": {"method": "r²SCAN", "program": "dft", "energy_above_hull_meV_per_atom": 139, "magnetic_order": "antiferromagnetic"}, "notes_on_the_results": {"notes": ["The state that began with all its spins parallel has moments of quite other sizes, and lies 35 meV per spin above this order in r²SCAN, which is far more than in the model. So its spins don't follow the model, and none of these values can be relied on.", "In this calculation it is a metal.", "All of one atom's couplings add up to: Fe +69.1 meV. In such a sum each counts as positive where it favours this order. The model fades them out between 12 and 24 Å, and each sum is of the faded ones, though the chief couplings are given whole. Pairs that the crystal's symmetry relates have different couplings in this order, which no Heisenberg model on a rigid lattice would give. One cause may be that the order strains the cell, so that the pairs' lengths differ from those listed by up to 0.02 Å. The couplings are therefore averaged, and then add up to: Fe +23.8 meV. In the model, parallel spins lie 19 meV per spin below this order, with the structure held.", "Cooled in UppASD, the model ends in a spiral or canted state, 28 meV per spin below this order. That gain is 70.1% of the cooled state's energy. In that state the Fe–Fe pairs at 4.52 Å that are opposed in this order have a mean cosine of +0.95, and the Fe–Fe pairs at 6.92 Å that are opposed in this order have a mean cosine of +0.95. That is for the averaged couplings. With those that were calculated, a small turn lowers this order's energy markedly, so a canted state or another order may lie lower.", "In a classical Monte Carlo (UppASD) the cooled state orders at 229 K, against 308 K in mean field. Since that state isn't the collinear order that was calculated, neither of its temperatures is given as a value. Couplings from small turns may not hold so far from the calculated order, so they suggest only that turning some spins would lower it.", "The response is on a k-mesh of 768 points, with a smearing of 0.1 eV.", "A metal's distant couplings converge slowly. In our test on 142 metals of up to 16 atoms, by the force theorem, a k-mesh 1.5 times as fine, with the couplings faded out by 36 Å, changed the mean-field temperature by a median 1%. It changed those stiffnesses and magnon speeds that we would give as values by a median 3%, and one in ten by over 14%, and it reversed the order's stability against small turns in 9 of the metals.", "The remaining notes are on the crystal's structure and ground state.", "In its magnetic order, a distortion strains the crystal by up to 0.3%, which is averaged out in the structure that is given."]}, "run_times": {"this_property": ["r²SCAN single point (10 atoms, 120 k-points, spin-polarised, light settings): 12 s on 4 vCPUs (AMD EPYC).", "r²SCAN single point with exchange couplings (10 atoms, 768 k-points, spin-polarised): 7.6 min on 16 vCPUs (Intel Xeon).", "UppASD, classical Heisenberg Monte Carlo temperature scan with the model's ground state (4 spins and 3,416 couplings per cell, supercells of some thousands of spins): 6.6 min on 4 vCPUs (Intel Xeon).", "Together these used 2.5 vCPU-hours."]}}